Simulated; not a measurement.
{"formula": "LaAsS", "space_group": "I4/mmm", "property": "plasma frequency and Fermi velocity", "method": {"name": "r²SCAN", "program": "The DFT code and BoltzTraP2 26.3.1", "known_error": "In our tests on 28 metals, its plasma frequencies missed the measured ones by 13% in the median and were mostly too high, most of all in the magnets Fe and FeSn, at 1.7 and 2.6 times the measured."}, "caution": "Some of these results are doubtful; see the notes after them.", "values": {"plasma_frequency_eV": null, "rms_fermi_velocity_1e5_m_per_s": null, "resistivity_times_mean_free_path_1e-16_ohm_m2": null}, "structure": {"cell": {"a": 3.992, "c": 17.886}, "sites": [["La", "4e", 0, 0, 0.1458], ["As", "4c", 0, 0.5, 0], ["S", "4e", 0, 0, 0.3134]], "relaxed_in": "r²SCAN", "starting_structure": "a calculated one from the Alexandria database"}, "ground_state": {"method": "r²SCAN", "program": "dft", "energy_above_hull_meV_per_atom": 49, "magnetic_order": "none"}, "notes_on_the_results": {"notes": ["The sums over the Fermi surface are at 300 K, without spin–orbit coupling. The plasma frequency is Drude's, unscreened. All electrons are taken to have one mean free path λ, which isn't calculated. Correlations that make electrons heavier are left out. The figures below failed a check, so they are only a guide, and aren't given as values.", "The plasma frequency is 5.44 eV in the ab plane and 0.37 along c, with a root mean square of 4.45. The root-mean-square velocity is 12.2 × 10⁵ m/s. On their own k-mesh, these sums have 0.12 states per eV and atom at the Fermi level.", "The resistivity times λ is 22.3 × 10⁻¹⁶ Ω m² in the ab plane and 3000 along c, with a harmonic mean of 33.4. A product of over 999 isn't given as a value, since it is only rough, and the k-mesh's noise can make it far too low.", "These figures aren't settled: between the two densest k-meshes that were used, the lowest, the middle and the highest plasma frequency differ by 0.01, 0.47 and 0.47 eV, and their root mean square by 9%.", "These figures fail our check of the slopes at some points, where the interpolated ones are about 10% too shallow.", "The remaining notes are on the crystal's structure and ground state.", "The crystal lies 49 meV per atom above another structure of this formula, in space group Pnma."]}, "run_times": {"this_property": ["r²SCAN single point with band energies, 2 runs (6 atoms, 400 k-points): 17 s (bands at 60 k-points) and 26 s (bands at 157 k-points) on 4 vCPUs (Intel Xeon).", "r²SCAN single point with band energies, 17 runs (6 atoms, 400 k-points): from 6 s (bands at 320 k-points) to 42 s (bands at 2,970 k-points) on 16 vCPUs, summing to 6.4 min.", "BoltzTraP2, band interpolation and Boltzmann transport, 5 runs (6 atoms): from 5 s (3 bands, 60 irreducible k-points) to 43 s (3 bands, 2,436 irreducible k-points) on 4 vCPUs (AMD EPYC), summing to 68 s.", "BoltzTraP2, band interpolation and Boltzmann transport, 2 runs (6 atoms, 3 bands): 3.6 min (6,664 irreducible k-points) and 18 min (14,850 irreducible k-points) on 32 vCPUs (AMD EPYC).", "Together these used 13 vCPU-hours."]}}